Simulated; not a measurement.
{"material": "amorphous B₂Ca₂O₅ on monolayer WSe₂", "family": "amorphous insulators on monolayer channels", "design": {"channel": "WSe2", "host": "B", "guest": "Ca", "share": 0.5, "nitrogen": 0}, "what": "one periodic stack of amorphous B₂Ca₂O₅ and monolayer WSe₂, with two interfaces", "formula": "Ca32W12B32H8O84Se24", "method": "A stack is periodic, with one perfect trigonal prismatic sheet of 12 formula units between the two faces of a film of the insulator. The film was melted and quenched alone by the learned potential PET-MAD, with every mass set to 25 u, and four hydrogens on each face, which extra anions balance (two H₂O in an oxide). Restraints kept it within 21 Å, the anions apart, and each hydrogen on an anion near its face. That potential, with D3's dispersion, laid the sheet on the film and set the stack's height. Then r²SCAN+rVV10 relaxed its atoms for up to about eight steps at Γ, and r²SCAN at one other k-point lined up the sheet and the film's middle by the potentials at their atoms. The insulator's edges are medians over 6 cells of the glass alone, which PET-MAD quenched and r²SCAN relaxed. They are from PBE0 with 1/ε∞ of exact exchange, in one snapshot of PET-MAD's zero-point and 300 K vibrations. The sheet is cut from the 2H crystal, as r²SCAN+rVV10 relaxes that. Its edges are the free sheet's in HSE06, each moved as spin–orbit coupling moves r²SCAN's. The code is our DFT code, but for the crystal, the spin–orbit shifts and the glass's ε∞, which are VASP's.", "check_against_measurements": {"summary": "This method failed its check, against 20 barriers for holes by photoemission on MoS₂ and WS₂ of one or more layers. A change of insulator was 1.31 eV off (root mean square), where 0.5 was allowed and predicting no change gives 1.28. The values were 1.0 eV off, and the worst, one each of TiO₂ and ZnO, 2.5 eV. Three changes of channel on silica were 0.95 eV off, against 0.57. Six conduction edges by internal photoemission were from 0.4 eV too low to 1.4 eV too high. These figures are from before hydrogen was tethered to the anions in the melt. The channel's gap, which the barrier for electrons subtracts, is unchecked, as are the density, the permittivity and the bonds.", "properties": {}}, "caveats": ["The barriers rest on the dipoles of the film's faces, which the potential and the assumed amount of hydrogen set, and the standard errors leave that out. The potential feels no long-range field, and nothing keeps a film unpolarised. So a stack's barriers are for the film's middle, between faces whose own can differ by 2 eV. An insulator that is grown on a sheet may meet it quite differently, and its screening of the sheet's gap isn't included.", "A stack has a gap if r²SCAN gives it over 0.3 eV at its one k-point. The others are averaged in, and the mean is unsound if they are the majority.", "By our own rule, a cell is partly crystallised if its cations' strongest Bragg peak is over half a perfect crystal's. Glassy ones have 0.15 to 0.4 of it, and some lie between.", "The hybrid's gaps of these glasses can miss those of real films by about 2 eV either way. Silica's is 9.9 eV against a measured 8.9 (Afanas'ev and Stesmans, 2000).", "The quick quench leaves defects in some films, such as molecules of water, or silicon with under four anions."], "this_stack": {"electron_barrier_ev": 2.729, "hole_barrier_ev": 2.754, "r2scan_gap_at_one_k_point_ev": 1.911}, "mean_of_all_stacks": {"electron_barrier_ev": 2.714, "hole_barrier_ev": 2.768, "percent_with_a_gap": 100.0}, "partly_crystallised": false, "strongest_bragg_peak_of_the_cations": 0.132, "closest_pair_across_without_hydrogen": {"atoms": "Se–B", "angstrom": 3.11}, "hydrogens_on_no_anion": 0, "oxygens_with_two_or_more_hydrogens": 0, "quench_ps": 15.6, "structure_from_learned_potential": {"lattice_angstrom": [[11.424, 0.0, 0.0], [-5.712, 9.894, 0.0], [0.0, 0.0, 25.879]], "sites_fractional": [["W", 0.1642, 0.682, 0.0687], ["Se", 0.8321, 0.3482, 0.0044], ["Se", 0.8307, 0.3484, 0.1328], ["W", 0.3311, 0.016, 0.0685], ["Se", 0.9982, 0.6828, 0.0047], ["Se", 0.9968, 0.682, 0.1327], ["W", 0.164, 0.1812, 0.0679], ["Se", 0.8316, 0.8489, 0.0035], ["Se", 0.8317, 0.8493, 0.132], ["W", 0.3289, 0.5131, 0.068], ["Se", 0.9984, 0.1827, 0.0035], ["Se", 0.998, 0.1809, 0.1328], ["W", 0.4979, 0.8505, 0.0681], ["Se", 0.1633, 0.5149, 0.0044], ["Se", 0.1643, 0.5149, 0.1329], ["W", 0.4977, 0.3482, 0.068], ["Se", 0.1649, 0.0152, 0.0037], ["Se", 0.164, 0.0152, 0.1325], ["W", 0.6656, 0.6821, 0.0677], ["Se", 0.3312, 0.3482, 0.0035], ["Se", 0.3304, 0.3471, 0.1323], ["W", 0.8321, 0.016, 0.068], ["Se", 0.4973, 0.6824, 0.0047], ["Se", 0.4961, 0.6813, 0.1305], ["W", 0.6649, 0.1819, 0.0686], ["Se", 0.3306, 0.8492, 0.0043], ["Se", 0.3311, 0.8493, 0.1329], ["W", 0.8308, 0.5149, 0.0682], ["Se", 0.4986, 0.1818, 0.0039], ["Se", 0.4979, 0.1823, 0.1329], ["W", 0.9981, 0.8494, 0.0683], ["Se", 0.6644, 0.515, 0.0036], ["Se", 0.6641, 0.5151, 0.132], ["W", 0.9977, 0.3477, 0.0688], ["Se", 0.6649, 0.0158, 0.0038], ["Se", 0.665, 0.0149, 0.1328], ["B", 0.5015, 0.4419, 0.3929], ["O", 0.1731, 0.7765, 0.4415], ["O", 0.9117, 0.1661, 0.5199], ["O", 0.4921, 0.7693, 0.8], ["Ca", 0.6855, 0.9161, 0.2759], ["O", 0.7325, 0.7855, 0.5762], ["O", 0.7051, 0.5529, 0.2744], ["O", 0.8438, 0.6463, 0.8716], ["Ca", 0.9188, 0.7235, 0.7749], ["O", 0.3133, 0.812, 0.7723], ["B", 0.4438, 0.8324, 0.7696], ["B", 0.3766, 0.5618, 0.7382], ["B", 0.8697, 0.927, 0.7622], ["O", 0.0849, 0.0397, 0.4795], ["O", 0.5349, 0.9294, 0.7349], ["B", 0.2182, 0.6842, 0.4516], ["O", 0.0715, 0.1162, 0.8644], ["O", 0.4755, 0.4856, 0.2493], ["O", 0.2917, 0.6844, 0.8982], ["B", 0.1561, 0.5925, 0.3644], ["O", 0.7974, 0.5431, 0.3534], ["Ca", 0.0434, 0.0325, 0.3459], ["O", 0.0162, 0.3512, 0.7201], ["B", 0.0618, 0.9185, 0.5056], ["O", 0.2641, 0.024, 0.2614], ["Ca", 0.3783, 0.2535, 0.2698], ["O", 0.2346, 0.1822, 0.4156], ["B", 0.2097, 0.3595, 0.7897], ["O", 0.0225, 0.5459, 0.3708], ["Ca", 0.9241, 0.7001, 0.417], ["B", 0.6178, 0.7823, 0.596], ["O", 0.7305, 0.4807, 0.7438], ["O", 0.4519, 0.1158, 0.4829], ["O", 0.5268, 0.2155, 0.3146], ["O", 0.2399, 0.6206, 0.4097], ["O", 0.4128, 0.1451, 0.7645], ["O", 0.1159, 0.1094, 0.6334], ["O", 0.0942, 0.6173, 0.6619], ["Ca", 0.5831, 0.642, 0.824], ["B", 0.119, 0.7457, 0.6734], ["B", 0.782, 0.4105, 0.5092], ["O", 0.9344, 0.5214, 0.7836], ["O", 0.8276, 0.0045, 0.7359], ["Ca", 0.97, 0.5812, 0.2902], ["B", 0.1925, 0.1655, 0.467], ["O", 0.1415, 0.3303, 0.4035], ["Ca", 0.1408, 0.5773, 0.7443], ["O", 0.0854, 0.7991, 0.8498], ["O", 0.5667, 0.0266, 0.3093], ["O", 0.3305, 0.0767, 0.8752], ["Ca", 0.8526, 0.5487, 0.6656], ["Ca", 0.2874, 0.485, 0.4733], ["O", 0.7513, 0.2586, 0.3082], ["Ca", 0.2786, 0.6383, 0.6198], ["B", 0.1364, 0.9177, 0.2583], ["O", 0.4114, 0.8442, 0.589], ["O", 0.5582, 0.0587, 0.6289], ["O", 0.1066, 0.8815, 0.3785], ["O", 0.978, 0.2664, 0.6345], ["O", 0.9452, 0.3028, 0.4442], ["O", 0.1074, 0.787, 0.2591], ["Ca", 0.9239, 0.3747, 0.8456], ["O", 0.6195, 0.1551, 0.4193], ["O", 0.7437, 0.3951, 0.8903], ["O", 0.504, 0.5329, 0.524], ["O", 0.7427, 0.2985, 0.7886], ["B", 0.9473, 0.329, 0.6748], ["O", 0.5715, 0.5128, 0.3489], ["B", 0.7847, 0.7319, 0.6167], ["B", 0.2472, 0.3009, 0.3831], ["O", 0.2502, 0.6649, 0.4987], ["O", 0.0041, 0.9659, 0.7645], ["B", 0.0162, 0.1935, 0.8464], ["Ca", 0.0745, 0.9095, 0.6218], ["B", 0.3604, 0.6267, 0.8932], ["O", 0.4973, 0.6632, 0.5967], ["O", 0.6891, 0.405, 0.5431], ["O", 0.5941, 0.7834, 0.3547], ["Ca", 0.7688, 0.1998, 0.6001], ["O", 0.4951, 0.5629, 0.7413], ["Ca", 0.5399, 0.9279, 0.3912], ["O", 0.7581, 0.7839, 0.4156], ["B", 0.8937, 0.2568, 0.4937], ["O", 0.3441, 0.6214, 0.7005], ["B", 0.8404, 0.2436, 0.2745], ["B", 0.7259, 0.8092, 0.3672], ["Ca", 0.0432, 0.1595, 0.7037], ["Ca", 0.8004, 0.3674, 0.3968], ["O", 0.9448, 0.3753, 0.2587], ["O", 0.2766, 0.4959, 0.7787], ["O", 0.4296, 0.5691, 0.8913], ["B", 0.4336, 0.5516, 0.5623], ["O", 0.833, 0.5025, 0.4703], ["O", 0.9393, 0.1113, 0.403], ["Ca", 0.1129, 0.2429, 0.5768], ["O", 0.8222, 0.8703, 0.3295], ["Ca", 0.4765, 0.3167, 0.5092], ["Ca", 0.7137, 0.083, 0.7839], ["O", 0.1524, 0.9225, 0.5386], ["O", 0.2456, 0.2644, 0.3317], ["O", 0.9362, 0.8153, 0.4936], ["Ca", 0.6248, 0.7933, 0.7133], ["O", 0.6639, 0.7058, 0.2304], ["Ca", 0.3268, 0.8732, 0.8562], ["Ca", 0.3316, 0.8651, 0.2869], ["Ca", 0.853, 0.9629, 0.4715], ["O", 0.6306, 0.8976, 0.6173], ["B", 0.6074, 0.5736, 0.2496], ["O", 0.5407, 0.3765, 0.4244], ["Ca", 0.5489, 0.2287, 0.8441], ["B", 0.7995, 0.429, 0.7698], ["Ca", 0.2107, 0.0741, 0.8024], ["O", 0.3756, 0.4355, 0.3971], ["B", 0.008, 0.2415, 0.4152], ["O", 0.2967, 0.4772, 0.5677], ["B", 0.5252, 0.9348, 0.612], ["O", 0.5106, 0.4094, 0.8326], ["O", 0.744, 0.724, 0.6648], ["B", 0.2054, 0.8615, 0.3965], ["O", 0.7724, 0.803, 0.7821], ["Ca", 0.4067, 0.0058, 0.7027], ["B", 0.6926, 0.5333, 0.3275], ["O", 0.5468, 0.9709, 0.4778], ["O", 0.0314, 0.9503, 0.2591], ["O", 0.228, 0.8595, 0.6557], ["O", 0.0182, 0.754, 0.6992], ["O", 0.8201, 0.3101, 0.5169], ["B", 0.989, 0.6927, 0.8724], ["O", 0.2211, 0.6251, 0.3184], ["Ca", 0.4083, 0.5914, 0.3167], ["B", 0.6085, 0.1611, 0.31], ["O", 0.8679, 0.69, 0.5974], ["Ca", 0.3336, 0.8976, 0.5218], ["O", 0.9779, 0.5742, 0.8953], ["O", 0.3335, 0.9182, 0.3775], ["O", 0.8392, 0.3485, 0.6656], ["Ca", 0.7471, 0.6262, 0.5213], ["O", 0.1112, 0.3242, 0.829], ["B", 0.8327, 0.5224, 0.8891], ["O", 0.8867, 0.1575, 0.8478], ["O", 0.5649, 0.0369, 0.8546], ["Ca", 0.421, 0.1534, 0.3924], ["O", 0.2323, 0.2698, 0.7652], ["O", 0.4562, 0.7687, 0.2549], ["O", 0.8342, 0.1326, 0.2584], ["Ca", 0.4878, 0.3618, 0.7477], ["B", 0.5474, 0.0861, 0.4631], ["O", 0.2497, 0.2666, 0.5011], ["H", 0.0057, 0.3647, 0.236], ["H", 0.4201, 0.7262, 0.2221], ["H", 0.9424, 0.8713, 0.2618], ["H", 0.596, 0.7064, 0.208], ["H", 0.4425, 0.3989, 0.857], ["H", 0.6126, 0.0206, 0.8817], ["H", 0.2894, 0.0796, 0.9072], ["H", 0.9999, 0.0286, 0.8751]]}, "structure_after_r2scan": {"lattice_angstrom": [[11.424, 0.0, 0.0], [-5.712, 9.894, 0.0], [0.0, 0.0, 25.879]], "sites_fractional": [["W", 0.1569, 0.7043, 0.0674], ["Se", 0.8238, 0.3699, 0.003], ["Se", 0.8235, 0.3716, 0.1324], ["W", 0.3229, 0.0374, 0.0678], ["Se", 0.9904, 0.705, 0.0029], ["Se", 0.9894, 0.7038, 0.1318], ["W", 0.1568, 0.2041, 0.0671], ["Se", 0.8237, 0.8712, 0.0026], ["Se", 0.8233, 0.8709, 0.1319], ["W", 0.322, 0.5363, 0.0669], ["Se", 0.9896, 0.2045, 0.0029], ["Se", 0.9903, 0.2037, 0.132], ["W", 0.4896, 0.8719, 0.0676], ["Se", 0.1552, 0.5369, 0.0028], ["Se", 0.157, 0.5378, 0.1322], ["W", 0.4896, 0.3712, 0.0669], ["Se", 0.1568, 0.0373, 0.0028], ["Se", 0.1563, 0.0379, 0.1322], ["W", 0.6577, 0.704, 0.0671], ["Se", 0.3228, 0.3706, 0.002], ["Se", 0.3227, 0.3702, 0.1316], ["W", 0.8231, 0.0373, 0.0674], ["Se", 0.4905, 0.7054, 0.0035], ["Se", 0.4895, 0.7032, 0.1307], ["W", 0.6572, 0.2046, 0.0679], ["Se", 0.3231, 0.8716, 0.0029], ["Se", 0.3228, 0.8708, 0.1324], ["W", 0.8231, 0.5369, 0.067], ["Se", 0.4904, 0.204, 0.003], ["Se", 0.4895, 0.2052, 0.1321], ["W", 0.99, 0.8714, 0.0675], ["Se", 0.6567, 0.5374, 0.002], ["Se", 0.6568, 0.5367, 0.1312], ["W", 0.9899, 0.3709, 0.0679], ["Se", 0.6564, 0.038, 0.003], ["Se", 0.6568, 0.0375, 0.1324], ["B", 0.5138, 0.4382, 0.3968], ["O", 0.1887, 0.7755, 0.4437], ["O", 0.9185, 0.1723, 0.5261], ["O", 0.4859, 0.7581, 0.7918], ["Ca", 0.698, 0.8945, 0.2879], ["O", 0.7361, 0.8157, 0.5546], ["O", 0.7061, 0.5356, 0.2745], ["O", 0.8423, 0.6456, 0.8621], ["Ca", 0.9094, 0.7148, 0.764], ["O", 0.3028, 0.7988, 0.7688], ["B", 0.4335, 0.8225, 0.7642], ["B", 0.3665, 0.5491, 0.734], ["B", 0.8596, 0.9174, 0.7537], ["O", 0.0886, 0.0462, 0.4881], ["O", 0.5215, 0.9204, 0.7287], ["B", 0.234, 0.6842, 0.4553], ["O", 0.0501, 0.0999, 0.8599], ["O", 0.4738, 0.4656, 0.2532], ["O", 0.3125, 0.7054, 0.8989], ["B", 0.1675, 0.5851, 0.3698], ["O", 0.8104, 0.5317, 0.352], ["Ca", 0.0327, 0.0262, 0.3499], ["O", 0.9979, 0.3344, 0.7268], ["B", 0.0653, 0.9138, 0.5026], ["O", 0.2692, 0.008, 0.2652], ["Ca", 0.3878, 0.236, 0.2757], ["O", 0.2437, 0.1768, 0.4217], ["B", 0.2028, 0.3515, 0.7889], ["O", 0.0354, 0.5452, 0.3773], ["Ca", 0.9533, 0.692, 0.414], ["B", 0.6328, 0.802, 0.5958], ["O", 0.7201, 0.4752, 0.7296], ["O", 0.4632, 0.1191, 0.4877], ["O", 0.5449, 0.2025, 0.3202], ["O", 0.2545, 0.6178, 0.4137], ["O", 0.4003, 0.1304, 0.7629], ["O", 0.133, 0.1142, 0.6345], ["O", 0.0774, 0.6022, 0.6566], ["Ca", 0.5786, 0.6333, 0.8175], ["B", 0.0901, 0.7266, 0.6671], ["B", 0.7966, 0.4236, 0.5127], ["O", 0.9226, 0.5198, 0.7737], ["O", 0.8182, 0.9967, 0.7288], ["Ca", 0.9917, 0.5561, 0.293], ["B", 0.2005, 0.1655, 0.473], ["O", 0.1498, 0.3229, 0.4075], ["Ca", 0.1349, 0.5708, 0.7392], ["O", 0.083, 0.8049, 0.8403], ["O", 0.5843, 0.0126, 0.3152], ["O", 0.3288, 0.0759, 0.8737], ["Ca", 0.8325, 0.5223, 0.6473], ["Ca", 0.3037, 0.4845, 0.4763], ["O", 0.7706, 0.2414, 0.3158], ["Ca", 0.2771, 0.6425, 0.6168], ["B", 0.1438, 0.8974, 0.2657], ["O", 0.4047, 0.8571, 0.5981], ["O", 0.5609, 0.0789, 0.6268], ["O", 0.1301, 0.8877, 0.3806], ["O", 0.9881, 0.2647, 0.6395], ["O", 0.9603, 0.3089, 0.45], ["O", 0.1212, 0.7687, 0.2666], ["Ca", 0.9173, 0.3702, 0.8329], ["O", 0.6304, 0.1523, 0.4249], ["O", 0.7484, 0.3971, 0.8836], ["O", 0.5074, 0.5331, 0.5262], ["O", 0.7288, 0.2994, 0.7804], ["B", 0.9418, 0.3174, 0.6784], ["O", 0.5847, 0.5046, 0.3519], ["B", 0.7793, 0.759, 0.5949], ["B", 0.2545, 0.29, 0.3878], ["O", 0.2661, 0.6675, 0.5027], ["O", 0.9942, 0.9557, 0.7573], ["B", 0.0037, 0.1849, 0.8416], ["Ca", 0.0701, 0.9087, 0.6183], ["B", 0.3758, 0.6426, 0.8917], ["O", 0.5004, 0.6879, 0.5892], ["O", 0.7075, 0.4267, 0.5465], ["O", 0.5859, 0.7644, 0.3582], ["Ca", 0.7786, 0.1787, 0.6002], ["O", 0.4843, 0.5482, 0.7353], ["Ca", 0.5561, 0.9214, 0.4009], ["O", 0.706, 0.7641, 0.4343], ["B", 0.9051, 0.2655, 0.4993], ["O", 0.3329, 0.6093, 0.6967], ["B", 0.8711, 0.2173, 0.2948], ["B", 0.7066, 0.7828, 0.3821], ["Ca", 0.0446, 0.1538, 0.7036], ["Ca", 0.8069, 0.361, 0.402], ["O", 0.9755, 0.3426, 0.2742], ["O", 0.2686, 0.4866, 0.7754], ["O", 0.4411, 0.5808, 0.8888], ["B", 0.4416, 0.5646, 0.5632], ["O", 0.8431, 0.5054, 0.4705], ["O", 0.9407, 0.1084, 0.4112], ["Ca", 0.1275, 0.252, 0.5806], ["O", 0.8193, 0.8332, 0.351], ["Ca", 0.4872, 0.3178, 0.5176], ["Ca", 0.7083, 0.0891, 0.7705], ["O", 0.1497, 0.9072, 0.5364], ["O", 0.2522, 0.2509, 0.3363], ["O", 0.9471, 0.8154, 0.4825], ["Ca", 0.6078, 0.7842, 0.7089], ["O", 0.6559, 0.691, 0.2371], ["Ca", 0.325, 0.8757, 0.8506], ["Ca", 0.3486, 0.8596, 0.2933], ["Ca", 0.8485, 0.9602, 0.4811], ["O", 0.6397, 0.9262, 0.6096], ["B", 0.6053, 0.5562, 0.2531], ["O", 0.5547, 0.3787, 0.4306], ["Ca", 0.5463, 0.2255, 0.8404], ["B", 0.788, 0.4272, 0.7587], ["Ca", 0.1979, 0.0595, 0.8009], ["O", 0.3858, 0.4282, 0.3992], ["B", 0.0159, 0.2395, 0.4215], ["O", 0.3049, 0.4818, 0.571], ["B", 0.5292, 0.9531, 0.6116], ["O", 0.5076, 0.4043, 0.8273], ["O", 0.7066, 0.7622, 0.6366], ["B", 0.2251, 0.8638, 0.3996], ["O", 0.7615, 0.7891, 0.7702], ["Ca", 0.3917, 0.9962, 0.6974], ["B", 0.7031, 0.5221, 0.3279], ["O", 0.5589, 0.9741, 0.4859], ["O", 0.031, 0.9192, 0.2686], ["O", 0.2043, 0.8453, 0.6578], ["O", 0.9766, 0.7294, 0.6834], ["O", 0.8345, 0.3227, 0.5222], ["B", 0.9878, 0.6962, 0.8626], ["O", 0.2249, 0.6064, 0.3224], ["Ca", 0.4094, 0.5724, 0.3211], ["B", 0.6263, 0.147, 0.3166], ["O", 0.8564, 0.7057, 0.5876], ["Ca", 0.3405, 0.8997, 0.5251], ["O", 0.9826, 0.5802, 0.8853], ["O", 0.3547, 0.9177, 0.3822], ["O", 0.8333, 0.3319, 0.6653], ["Ca", 0.7358, 0.6343, 0.504], ["O", 0.1057, 0.3174, 0.8285], ["B", 0.8373, 0.5246, 0.8804], ["O", 0.875, 0.1522, 0.8386], ["O", 0.5619, 0.0328, 0.844], ["Ca", 0.4319, 0.1508, 0.3986], ["O", 0.2253, 0.2601, 0.7655], ["O", 0.4641, 0.7569, 0.2578], ["O", 0.877, 0.1053, 0.293], ["Ca", 0.4752, 0.3454, 0.7424], ["B", 0.5592, 0.0875, 0.4695], ["O", 0.2626, 0.2702, 0.5055], ["H", 0.0491, 0.3321, 0.2615], ["H", 0.4172, 0.7195, 0.2258], ["H", 0.9483, 0.833, 0.2705], ["H", 0.5786, 0.6978, 0.2251], ["H", 0.4397, 0.3912, 0.8524], ["H", 0.6156, 0.0164, 0.8685], ["H", 0.2856, 0.08, 0.9051], ["H", 0.9737, 0.012, 0.8675]]}, "definitions": "The barrier for holes is the channel's valence edge less the insulator's, and that for electrons is the insulator's conduction edge less the channel's. By our own rule, the glass's valence edge passes over one filled level for every 20 anions, which in oxides usually puts it 0.2 to 0.7 eV under the highest, and with nitrogen can put it further. Its conduction edge passes over up to as many empty levels that are spread over fewer than ten atoms.", "run_times": ["r²SCAN and HSE06 on the channel in our DFT code, 2 runs (3 to 12 atoms): 24 to 45 s each on 16 vCPUs (AMD EPYC, Intel Xeon).", "melt, quench and vibrations of the glass with PET-MAD, 6 runs (126 atoms): 2,785 to 2,914 s each on 4 vCPUs (AMD EPYC).", "r²SCAN relaxation of the glass in our DFT code, 6 runs (126 atoms): 351 to 1,269 s each on 16 vCPUs (AMD EPYC).", "levels of the glass in our DFT code, once with HSE06 and twice with dielectric-dependent PBE0, 6 runs (126 atoms): 346 to 601 s each on 16 vCPUs (AMD EPYC, Intel Xeon).", "melt and quench of the film with PET-MAD, 16 runs (156 atoms): 1,121 to 3,226 s each on 4 vCPUs (AMD EPYC, Intel Xeon).", "relaxation of the sheet on the film with PET-MAD and D3, 16 runs (192 atoms): 488 to 885 s each on 4 vCPUs (AMD EPYC).", "r²SCAN+rVV10 relaxation of the stack in our DFT code, 16 runs (192 atoms): 88 to 141 s each on 16 vCPUs (AMD EPYC)."]}